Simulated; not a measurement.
{"formula": "CsVIO6", "space_group": "P312", "property": "refractive index and optical absorption", "method": {"name": "r²SCAN by independent particles, moved to HSE06's gap, without excitons, local fields, phonons or spin–orbit coupling", "program": "dft", "known_error": "We have no test on magnets, and in our tests on 54 other crystals with direct gaps over 1.2 eV, it missed the refractive index measured below the gap by 3% on average."}, "notes": ["The onsets share the error of HSE06's gap. In our tests on seven magnetic oxides of Ti or V, HSE06's gap was 0.9 to 2.2 eV wider than the measured one.", "The remaining notes are on the crystal's structure and ground state.", "r²SCAN can choose the wrong magnetic order, or give one to a crystal that really has none."], "caution": "Some of these results are doubtful; see the notes after them.", "values": {"refractive_index_at_long_wavelengths": 1.89, "electronic_permittivity": 3.57, "refractive_index_at_589_nm": 1.96, "refractive_index_at_589_nm_by_polarisation": {"across c": 2.04, "along c": 1.8}, "birefringence_at_long_wavelengths": 0.197, "birefringence_at_589_nm": 0.262, "abbe_number": 14, "onset_of_direct_absorption_at_1_per_μm_eV": 3.08, "onset_above_band_gap_eV": 0.13, "onset_of_direct_absorption_at_10_per_μm_eV": 3.31, "direct_absorption_at_589_nm_per_μm": 0, "efficiency_of_an_ideal_solar_cell_0.5_μm_thick_by_direct_absorption_percent": 3.4}, "structure": {"cell": {"a": 5.156, "c": 6.744}, "sites": [["Cs", "1a", 0, 0, 0], ["V", "1d", "1/3", "2/3", 0.5], ["I", "1f", "2/3", "1/3", 0.5], ["O", "6l", 0.4031, 0.0031, 0.6619]], "relaxed_in": "r²SCAN", "starting_structure": "a calculated one from the Alexandria database"}, "ground_state": {"method": "r²SCAN", "program": "dft", "energy_above_hull_meV_per_atom": 100, "magnetic_order": "antiferromagnetic", "kind_of_order_is_decided_in_this_method": false}, "notes_on_the_results": {"notes": ["Every transition is moved up by 2.02 eV, which makes the least direct gap 3.08 eV, as in HSE06. The band gap in HSE06 is 2.95 eV, and without phonons nothing is absorbed between the two.", "The transition across r²SCAN's least direct gap is weak: its Kane energy 2|p|²/m is 0.03 eV, as a mean over polarisations (0.05 across c and 0.00 along c). No transition at that point up to 3.0 eV higher has a mean Kane energy of 1 eV.", "Some polarisation reaches 1 per μm at 3.08 eV, but from 4.39 to 4.63 eV none does, and only at 5.05 eV do they all. By axis, it is first reached at 3.08 eV across c and 5.04 eV along c. In between, the strongest absorption falls back to 0.00 per μm, at 4.52 eV.", "Up to 10 eV, the mean ε₂, smoothed by 0.1 eV, has 5 peaks, of which the lowest in energy and the most prominent are 1.2 at 3.3 eV, 2.4 at 3.8 eV, 3.3 at 6.1 eV and 4.5 at 8.3 eV.", "Sunlight (AM1.5G) offers 2.2 mA/cm² above the band gap of 2.95 eV, of which a film 500 nm thick on a mirror, with no reflection at its front, absorbs 1.4 by direct transitions. With only the radiative loss of a perfect absorber with that gap, a film's efficiency would be 3.4%. That is as uncertain as the absorption near the edge.", "The shift exceeds the gap that it corrects, so the strength of the absorption near the edge is uncertain. Where that absorption is strong, the index is uncertain too, even at long wavelengths. In a magnet one shift for all transitions is crude, and those within an ion's own shell, which colour many such crystals, are missing. Its magnetic order, with its orbitals, has less symmetry than the given structure, and so adds to any difference between polarisations. Domains, or warmth, would average that part out. If p, d or f levels of I form a band edge, spin–orbit coupling mixes them, which can brighten a weak or forbidden transition, though not one that parity forbids, and can shrink the spread between polarisations.", "The order of its spins splits polarisations that the given structure makes alike, so the spread of the onsets is unsure, and the birefringence may owe something to that order.", "A weaker band lies below the main absorption, and the onset at 1 per μm may be either's.", "The remaining notes are on the crystal's structure and ground state.", "The magnetic order is undecided, since the states that were compared may fill their orbitals differently.", "Without a U, the gap in r²SCAN of a compound with moments on an open d shell can be several times too narrow."]}, "run_times": {"this_property": ["HSE06 single point with band energies (18 atoms, 30 k-points, bands at 7 k-points, spin-polarised): 2.2 min on 16 vCPUs (Intel Xeon).", "r²SCAN single point with independent-particle optics (18 atoms, 135 k-points, 148 bands, k·p interpolation between the k-points, spin-polarised): 87 s on 16 vCPUs (Intel Xeon).", "r²SCAN single point with independent-particle optics (18 atoms, 135 k-points, 1 k-point for the optics, 35 empty bands, spin-polarised): 72 s on 16 vCPUs (Intel Xeon).", "Together these used 78 vCPU-minutes."]}}